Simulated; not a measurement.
{"formula": "ZnGa4Bi", "space_group": "C2/m", "property": "plasma frequency and Fermi velocity", "method": {"name": "r²SCAN", "program": "The DFT code and BoltzTraP2 26.3.1", "known_error": "In our tests on 28 metals, its plasma frequencies missed the measured ones by 13% in the median and were mostly too high, most of all in the magnets Fe and FeSn, at 1.7 and 2.6 times the measured."}, "notes": ["BoltzTraP2 interpolated the bands from 1707 irreducible k-points. The sums over the Fermi surface are at 300 K, without spin–orbit coupling. The plasma frequency is Drude's, unscreened. All electrons are taken to have one mean free path λ, which isn't calculated. Correlations that make electrons heavier are left out."], "caution": "The crystal's structure or ground state is in some doubt; see the notes after the results.", "values": {"plasma_frequency_eV": 3.2, "rms_fermi_velocity_1e5_m_per_s": 6.64, "resistivity_times_mean_free_path_1e-16_ohm_m2": 34.7, "lowest_plasma_frequency_eV": 2.51, "highest_plasma_frequency_eV": 3.54, "resistivity_times_mean_free_path_along_best_axis_1e-16_ohm_m2": 27.4, "resistivity_times_mean_free_path_along_worst_axis_1e-16_ohm_m2": 54.5}, "structure": {"cell": {"a": 16.099, "b": 6.093, "c": 6.377, "beta": 124.01}, "sites": [["Zn", "4i", 0.0672, 0, 0.7904], ["Ga", "4g", 0, 0.2888, 0], ["Ga", "4i", 0.1573, 0, 0.2707], ["Ga", "8j", 0.0838, 0.2952, 0.496], ["Bi", "4i", 0.2503, 0, 0.7886]], "relaxed_in": "r²SCAN", "starting_structure": "a calculated one from the Alexandria database"}, "ground_state": {"method": "r²SCAN", "program": "dft", "energy_above_hull_meV_per_atom": 119, "magnetic_order": "none"}, "notes_on_the_results": {"notes": ["The plasma frequency is 3.54 eV along b, 3.44 at 27° from the normal to the bc plane and 2.51 at 14° from [10−1], with a root mean square of 3.20. On their own k-mesh, these sums have 0.19 states per eV and atom at the Fermi level.", "The resistivity times λ is 27.4 × 10⁻¹⁶ Ω m² along b, 31.6 at 25° from the normal to the bc plane and 54.5 at 16° from [10−1], with a harmonic mean of 34.7.", "The remaining notes are on the crystal's structure and ground state.", "The crystal's relaxation moved far from the starting structure."]}, "run_times": {"this_property": ["r²SCAN single point with band energies, 7 runs (12 atoms, 216 k-points): from 10 s (bands at 95 k-points) to 83 s (bands at 1,707 k-points) on 16 vCPUs, summing to 3.5 min.", "BoltzTraP2, band interpolation and Boltzmann transport, 4 runs (12 atoms, 5 bands): from 5 s (95 irreducible k-points) to 17 s (1,707 irreducible k-points) on 4 vCPUs (AMD EPYC), summing to 34 s.", "Together these used 59 vCPU-minutes."]}}